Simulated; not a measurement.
{"formula": "YSc3(BO3)4", "space_group": "P-1", "property": "band gap", "method": {"name": "HSE06, without phonons or spin–orbit coupling, but for the values that name the coupling", "program": "dft"}, "notes": ["Whether the gap is direct is left open, since the calculated cell is nearly 2 copies of a smaller one, whose bands it folds together."], "structure": {"cell": {"a": 4.812, "b": 5.901, "c": 7.639, "alpha": 105.11, "beta": 90.13, "gamma": 90.04}, "sites": [["Y", "1a", 0, 0, 0], ["Sc", "1b", 0, 0, 0.5], ["Sc", "1e", 0.5, 0.5, 0], ["Sc", "1h", 0.5, 0.5, 0.5], ["B", "2i", 0.0025, 0.4933, 0.7461], ["B", "2i", 0.4973, 0.9966, 0.2588], ["O", "2i", 0.1436, 0.3534, 0.6007], ["O", "2i", 0.1512, 0.6267, 0.8909], ["O", "2i", 0.2124, 0.997, 0.2637], ["O", "2i", 0.2847, 0.4955, 0.2509], ["O", "2i", 0.3513, 0.8536, 0.6061], ["O", "2i", 0.3721, 0.1506, 0.8874]], "relaxed_in": "r²SCAN", "starting_structure": "a guess, made by putting other elements into another crystal's structure, and relaxing or resizing it with learned potentials"}, "values": {"band_gap_eV": 6.26, "gap_type": null, "least_direct_gap_eV": null, "band_gap_with_spin_orbit_eV": 6.26}, "ground_state": {"method": "r²SCAN", "program": "dft", "energy_above_hull_meV_per_atom": 14, "band_gap_eV": 4.78, "magnetic_order": "none"}, "notes_on_the_results": {"notes": ["Spin–orbit coupling doesn't change the gap in r²SCAN on this structure, and so is taken not to change HSE06's."], "on_the_method": {"known_error": "In our tests on 19 crystals other than halides to which it gave over 6 eV, HSE06 missed the measured gap, mostly an edge of absorption, by 0.65 eV on average, and was usually too narrow."}}, "run_times": {"this_property": ["HSE06 single point with band energies (20 atoms, 24 k-points, bands at 5 k-points): 26 s on 16 vCPUs (AMD EPYC).", "r²SCAN+SOC single point with band energies (20 atoms, 48 k-points, with a search for the band edges over many further k-points): 23 s on 16 vCPUs (AMD EPYC).", "Together these used 13 vCPU-minutes.", "Of these, the runs added for a study of the band edges with spin–orbit coupling (methods run: r²SCAN+SOC) used 6.1 vCPU-minutes.", "A calculation may also rest on runs that weren't added for it."]}}